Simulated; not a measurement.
{"formula": "Mg3Ni2Sn", "space_group": "Fd-3m", "property": "Mössbauer parameters", "of": {"nucleus": "119Sn"}, "method": {"name": "r²SCAN", "program": "dft", "known_error": "In our tests its isomer shifts missed 27 measured ones by 0.12 mm/s on average, and its splittings were typically a quarter off, and too large for tin(II)."}, "notes": ["The parameters are for atoms at rest. Velocities are for the γ ray of 23.87 keV. The splitting has the sign of eQVzz, for the excited level's tabulated quadrupole moment Q of −132 mb (Stone, IAEA, INDC(NDS)-0833, 2021).", "The isomer shift is against CaSnO₃ or SnO₂, from the density at the nucleus by a straight line that is fitted to the measured shifts of 27 sites. How well it ranks similar crystals hasn't been tested.", "Spin–orbit coupling is left out, which can move the gradients at and beside Sn. In our tests it moved some heavy elements' by next to nothing, and Bi's in Bi₂Se₃ by over half."], "structure": {"origin_choice": 2, "cell": {"a": 11.759}, "sites": [["Mg", "48f", 0.4335, 0.125, 0.125], ["Ni", "32e", 0.2112, 0.2112, 0.2112], ["Sn", "16c", 0, 0, 0]], "relaxed_in": "r²SCAN", "starting_structure": "a guess, made by putting other elements into another crystal's structure, and relaxing or resizing it with learned potentials"}, "values": {"sites": {"Sn": {"isomer_shift_mm_per_s": 1.59, "quadrupole_splitting_mm_per_s": 1.18, "Vzz_1e21_V_per_m2": -14.3, "asymmetry": 0, "Vzz_axis": "along ⟨111⟩"}}}, "ground_state": {"method": "r²SCAN", "program": "dft", "energy_above_hull_meV_per_atom": 0, "magnetic_order": "none"}, "notes_on_the_results": {"notes": ["By Löwdin's projections, Sn's valence shell holds 1.60 s and 3.68 p electrons, of which the p orbital along the axis of Vzz holds 1.21 electrons, and the two across it 1.23 each on average. These counts move charge from anions to cations, so they compare only between sites with like neighbours, and to about 0.03 electron. In our tests an imbalance of under 0.2 electron followed the gradient poorly. In a few test crystals an s electron was worth about +3.6 mm/s of shift, and a p electron −0.4."]}, "run_times": {"this_property": ["r²SCAN single point with electric field gradients (24 atoms, 8×8×8 k-mesh): 27 s on 16 vCPUs (Intel Xeon).", "r²SCAN single point with electric field gradients (24 atoms, 6×6×6 k-mesh): 63 s on 4 vCPUs (Intel Xeon).", "r²SCAN single point (24 atoms, 6×6×6 k-mesh): 63 s on 4 vCPUs (Intel Xeon).", "Together these used 16 vCPU-minutes."]}}